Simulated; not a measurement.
{"formula": "C9H6O", "space_group": "P2_12_12_1", "property": "orbital make-up of the electronic states", "method": {"name": "r²SCAN+rVV10, with Löwdin's projections of the states", "program": "our DFT code", "known_error": "In our tests on 61 crystals, our DFT code and VASP agreed within 0.05 eV on a centre and 1 point on a share nine times in ten, but another choice of orbitals often changes a share by 10 to 60% of itself, and typically moves a centre by 0.1 eV, or by 0.3 for an early metal's d and 0.7 for a metal's p."}, "notes": ["Our DFT code projects the states on free atoms' orbitals, made orthogonal by Löwdin's method, and our own script averages over energy, so counts and shares are approximate.", "A shell's centre is the mean energy of the middle 80% of its filled states, over all its element's atoms, and its marks are the means around their 10% and 90% points. Its count includes its share of the bonds, so a formally empty shell has one too.", "What a shell has below the lowest energy that is counted, as in the 2s bands of N, O and F, is left out, so its count can be short.", "Energies are from the valence-band top, and states are counted down to −12 eV. A shell may have gaps between its marks, so its centre is a mean and needn't be a level. Weight in a distant band can pull a mark far out, and the centre too.", "The shares of the highest filled and the lowest empty state are means over any states that are degenerate with them. Those within 0.3 eV can differ, since a flatter band nearby can outweigh that state.", "The rest of the states lies in shells that aren't named, such as most elements' outer s, or in no orbital, as between the atoms.", "The remaining notes are on the crystal's structure and ground state.", "In a crystal of molecules, the gap in r²SCAN+rVV10 was typically 35 to 45% narrower than by G₀W₀ in our tests."], "values": {"filled_shells": {"C 2p": {"electrons_per_atom": 2.8, "centre_eV": -4.43, "lower_mark_eV": -9.4, "upper_mark_eV": -0.7}, "H 1s": {"electrons_per_atom": 0.7, "centre_eV": -6.01, "lower_mark_eV": -9.7, "upper_mark_eV": -2.4}, "O 2p": {"electrons_per_atom": 4.6, "centre_eV": -3.45, "lower_mark_eV": -6.8, "upper_mark_eV": -0.5}}, "shares_within_0.3_eV_of_the_valence_band_top_percent": {"C 2p": 93, "O 2p": 6, "the rest": 1}, "shares_within_0.3_eV_of_the_conduction_band_bottom_percent": {"C 2p": 77, "O 2p": 20, "the rest": 3}, "shares_of_the_highest_filled_state_percent": {"C 2p": 96, "O 2p": 3}, "shares_of_the_lowest_empty_state_percent": {"C 2p": 76, "O 2p": 20, "the rest": 3}}, "structure": {"cell": {"a": 6.815, "b": 8.775, "c": 10.674}, "sites": [["C", "4a", 0.1017, 0.2212, 0.2988], ["C", "4a", 0.109, 0.0963, 0.5047], ["C", "4a", 0.1124, 0.2313, 0.4352], ["C", "4a", 0.1175, 0.1008, 0.6339], ["C", "4a", 0.1245, 0.3718, 0.4965], ["C", "4a", 0.128, 0.2417, 0.696], ["C", "4a", 0.1324, 0.3774, 0.6257], ["C", "4a", 0.133, 0.2478, 0.8288], ["C", "4a", 0.135, 0.2548, 0.9418], ["H", "4a", 0.0798, 0.1041, 0.2619], ["H", "4a", 0.0992, -0.0121, 0.4562], ["H", "4a", 0.1136, -0.0036, 0.6876], ["H", "4a", 0.1287, 0.4758, 0.4417], ["H", "4a", 0.135, 0.2667, 0.0421], ["H", "4a", 0.146, 0.4857, 0.6735], ["O", "4a", 0.1142, 0.3295, 0.2275]], "relaxed_in": "r²SCAN+rVV10", "starting_structure": "a measured one from the Crystallography Open Database"}, "ground_state": {"method": "r²SCAN+rVV10", "program": "our DFT code", "energy_above_hull_meV_per_atom": 339, "magnetic_order": "none"}, "notes_on_the_results": {"notes": ["The remaining notes are on the crystal's structure and ground state.", "Its volume ends 6% smaller than in the measured structure from which it began. The calculation leaves out thermal and zero-point expansion."]}, "run_times": {"this_property": ["Our DFT code, r²SCAN+rVV10 single point with density of states (64 atoms, 36 k-points, 336-point k-mesh for the density of states): 2.0 min on 16 vCPUs (AMD EPYC)."]}}